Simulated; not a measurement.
{"formula": "KLi2MnBr6", "space_group": "P-1", "property": "Bader charges", "method": {"name": "r²SCAN+U+rVV10 (U = 1.7 eV on Mn), with Bader's analysis of the density", "program": "our DFT code", "known_error": "In our tests on over 100 crystals, our DFT code's and VASP's mean charges of an element differed by 0.01 e in the median, and by about 0.3 e at most, in perchlorates, where our DFT code's match a calculation with all the electrons."}, "notes": ["Sites are numbered by element in the order of the structure's list, and are given only where an element's atoms differ by 0.05 e or more.", "A Bader charge is not an oxidation state: in a salt it's usually smaller, and in an alloy it also counts how the atoms share the space.", "Our own script averages the atoms' charges, and gives any maximum of the density on a bond between two like atoms of a non-metal or metalloid to those atoms.", "The remaining notes are on the crystal's structure and ground state.", "In our tests on five chlorides and bromides, the gap in r²SCAN with a U was up to 1.5 eV too narrow.", "r²SCAN+U+rVV10 can choose the wrong magnetic order, or give one to a crystal that really has none."], "caution": "The crystal's structure or ground state is in some doubt; see the notes after the results.", "structure": {"cell": {"a": 6.522, "b": 6.56, "c": 8.433, "alpha": 69.91, "beta": 66.49, "gamma": 63.19}, "sites": [["K", "1a", 0, 0, 0], ["Li", "2i", 0.1501, 0.1677, 0.4902], ["Mn", "1h", 0.5, 0.5, 0.5], ["Br", "2i", 0.1143, 0.4448, 0.6946], ["Br", "2i", 0.2515, 0.8873, 0.2948], ["Br", "2i", 0.4466, 0.7501, 0.6897]], "relaxed_in": "r²SCAN+U+rVV10 (U = 1.7 eV on Mn)", "starting_structure": "a calculated one from the Alexandria database"}, "values": {"mean_charges_e": {"K": 0.86, "Li": 0.91, "Mn": 1.45, "Br": -0.69}, "charges_of_unlike_sites_e": {"Br1": -0.64, "Br2": -0.79, "Br3": -0.63}, "mean_basin_volumes_Å3": {"K": 22.4, "Li": 3.8, "Mn": 10.8, "Br": 37.7}}, "ground_state": {"method": "r²SCAN+U+rVV10", "program": "our DFT code", "energy_above_hull_meV_per_atom": 61, "magnetic_order": "antiferromagnetic", "kind_of_order_is_decided_in_this_method": false}, "notes_on_the_results": {"notes": ["The basins leave out 8% of the cell, where the density is under 0.001 electrons per bohr³.", "The remaining notes are on the crystal's structure and ground state.", "The magnetic order is undecided, since the lowest states are too close to rank with confidence.", "The gap depends on the order: in r²SCAN+U+rVV10 and on the same k-points, another state, with a net moment of 4.0 μB per formula unit, has a gap that is 0.13 eV narrower."]}, "run_times": {"this_property": ["Our DFT code, r²SCAN+U+rVV10 single point with Bader charges (20 atoms, 84 k-points, spin-polarised): 69 s on 16 vCPUs (Intel Xeon)."]}}